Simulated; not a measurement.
{"material": "amorphous Ge₃₆As₁₈Te₄₆", "nominal_atomic_percent": {"As": 18.0, "Ge": 36.0, "Te": 46.0}, "how_its_cells_were_made": "A learned potential (a NEP) cooled 6 melts of about 100 atoms (starting temperature 1200 K) at 0.7 K/ps, under 0.3 GPa, and another, PET-MAD, annealed them. VASP, in r²SCAN+rVV10 without spin, then relaxed each glass's atoms and volume at 0 K. The melts were cooled under a load, which was chosen to bring six trial glasses near their measured densities. So fast a quench leaves more disorder than a real glass has, and the composition may really crystallise or unmix.", "cell": "Number 6 of 6. One cell's values scatter about the glass's.", "atoms_in_the_cell": {"As": 18, "Ge": 36, "Te": 46}, "structure": {"method": "A learned potential's quench, last relaxed in r²SCAN+rVV10 by our DFT code.", "cubic_cell_side_angstrom": 14.438, "positions_angstrom": {"As": [[1.75, 10.92, 0.27], [10.97, 10.31, 3.28], [13.7, 3.54, 10.51], [10.63, 8.06, 2.23], [3.52, 12.9, 13.26], [14.06, 4.65, 2.06], [8.32, 7.49, 3.16], [4.72, 8.52, 10.39], [13.37, 10.2, 2.9], [7.8, 5.84, 1.33], [2.69, 13.66, 1.92], [2.55, 11.55, 11.44], [4.77, 10.97, 10.44], [4.84, 0.26, 2.62], [2.12, 5.95, 10.24], [7.52, 7.18, 9.12], [1.74, 9.58, 12.66], [2.44, 8.3, 9.45]], "Ge": [[0.46, 10.73, 7.03], [13.38, 3.08, 5.13], [4.13, 14.33, 11.3], [6.34, 12.97, 1.64], [13.62, 13.57, 10.57], [14.38, 6.83, 13.5], [8.15, 5.27, 10.54], [3.88, 8.4, 12.75], [8.5, 9.02, 10.47], [2.64, 3.45, 6.69], [7.62, 1.98, 0.81], [7.28, 9.33, 1.83], [6.96, 14.16, 7.61], [5.42, 2.88, 10.49], [12.52, 12.92, 14.18], [7.34, 11.61, 6.95], [9.77, 7.31, 8.08], [3.07, 7.36, 7.21], [9.55, 2.95, 5.93], [14.14, 7.94, 4.19], [11.07, 10.36, 5.88], [5.0, 6.47, 4.41], [11.2, 11.29, 9.14], [13.67, 10.65, 0.48], [3.37, 13.99, 8.95], [6.74, 5.44, 5.95], [11.14, 0.15, 10.57], [1.22, 1.09, 2.59], [8.45, 0.74, 9.48], [14.1, 12.4, 3.8], [11.18, 3.46, 9.47], [5.14, 8.71, 0.51], [1.24, 6.5, 5.7], [7.95, 3.68, 2.59], [1.62, 2.93, 9.52], [13.76, 2.7, 13.01]], "Te": [[13.13, 8.66, 6.76], [6.65, 0.63, 11.52], [5.04, 1.71, 0.44], [13.25, 14.37, 2.22], [8.89, 3.09, 13.24], [3.16, 5.89, 12.66], [0.33, 13.69, 12.96], [13.25, 12.7, 6.18], [1.09, 1.37, 5.17], [14.02, 11.05, 9.61], [5.2, 6.13, 1.64], [3.93, 11.58, 8.03], [8.06, 11.45, 9.61], [4.65, 5.27, 7.82], [2.93, 2.14, 11.87], [10.92, 12.15, 11.76], [10.38, 3.26, 3.31], [11.11, 8.7, 9.97], [8.0, 0.52, 5.3], [11.78, 1.74, 6.88], [1.63, 3.09, 1.05], [4.74, 1.27, 7.55], [11.14, 5.23, 7.35], [12.57, 4.87, 14.28], [6.7, 11.2, 3.55], [7.97, 8.31, 12.92], [11.98, 6.41, 3.85], [7.87, 3.33, 8.72], [12.5, 8.76, 13.57], [0.86, 0.4, 8.71], [4.39, 8.83, 5.51], [2.81, 4.89, 4.26], [1.01, 6.88, 1.78], [8.68, 14.13, 1.46], [3.13, 9.5, 2.0], [0.12, 4.6, 7.15], [10.56, 5.42, 11.44], [9.01, 10.31, 0.12], [9.68, 12.84, 6.24], [5.86, 11.78, 13.73], [13.96, 6.18, 10.63], [6.17, 3.2, 4.48], [2.26, 12.33, 4.13], [8.81, 8.8, 6.21], [11.4, 1.32, 13.06], [6.49, 4.64, 12.54]]}}, "density": {"method": "The volume that VASP's r²SCAN+rVV10 gave after the learned potential's quench.", "known_error": "It was about 4% under the measured density in 32 chalcogenide glasses and films.", "g_per_cm3": 5.42}, "thermal_conductivity": {"method": "Calculated by the harmonic theory of Allen and Feldman, in r²SCAN+rVV10 without spin, by our plane-wave PAW DFT code. That relaxed the cell's atoms again at its volume, to 0.003 eV/Å, and found its force constants by perturbation theory, at 300 eV and Γ. They were interpolated to 4×4×4 wavevectors. The long-ranged forces of the Born charges are left out in this cell, where the filled and empty levels at that k-point, which may be a defect's, lie within 0.5 eV, and the levels there are smeared by 0.05 eV. A mode's diffusivity sums its couplings to the others by the heat flux, and we gave that sum's delta function a Gaussian's standard deviation of 0.34 meV, which is four spacings of the lower half of the modes. The modes have Bose–Einstein statistics, and the structure is frozen at every temperature. Anharmonicity, the long free paths of sound waves, any electrons' heat and a film's interfaces are left out.", "known_error": "It usually reads low, and it failed its check on changes. For about 35 chalcogenide glasses and films at room temperature, it gave a median of about 0.75 of the measured value, and 0.6 to 1.15 for eight in ten. Most bulk selenides read about 0.7, as did Ge₂Sb₂Te₅, the best-measured film, while one laboratory's films and two Te-rich glasses mostly read high. It followed the changes among bulk Ge–Ga–Se glasses, but among like tellurides it did worse than assuming none. Other temperatures are unchecked, and many such glasses soften or crystallise below 600 K.", "at_300_k_w_per_m_k": 0.165, "along_x_y_and_z_at_300_k_w_per_m_k": [0.164, 0.173, 0.159], "by_temperature_w_per_m_k": {"100 K": 0.153, "150 K": 0.16, "200 K": 0.163, "250 K": 0.164, "300 K": 0.165, "400 K": 0.166, "500 K": 0.166, "600 K": 0.167}}, "run_times": ["r²SCAN+rVV10 relaxation, perturbation theory and Allen–Feldman sums in our DFT code (100 atoms): 971 s on 16 vCPUs (AMD EPYC)."]}